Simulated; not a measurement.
{"formula": "C13H18O6", "space_group": "C2", "property": "spin–orbit splittings at the band edges", "method": {"name": "r²SCAN with spin–orbit coupling", "program": "dft", "known_error": "In our tests on 11 semiconductors with no atom heavier than tellurium, r²SCAN's split-off energies were typically 5% under the measured ones (in Carrier and Wei, arXiv:cond-mat/0403409), while its gaps are usually too narrow, and its spin splittings have had only one test against measurement (Sakano et al., arXiv:1205.3005)."}, "notes": ["The bands, and so the gap, were made self-consistent with spin–orbit coupling, with no atom moved.", "Coordinates of k are in the reciprocal axes of the conventional cell.", "The remaining notes are on the crystal's structure and ground state.", "In a crystal of molecules, the gap in r²SCAN+rVV10 was typically 35 to 45% narrower than by G₀W₀ in our tests."], "values": {"r²SCAN_gap_without_the_coupling_eV": 3.74, "r²SCAN_gap_with_the_coupling_eV": 3.74, "valence_top_at": "Γ", "conduction_bottom_at": "zone-boundary point k = (1, 0, 0)", "valence_spin_splitting_meV": 0, "valence_spin_splitting_coefficient_α_eV_Å": "under 0.05", "conduction_spin_splitting_meV": 0, "conduction_spin_splitting_coefficient_α_eV_Å": "under 0.05"}, "structure": {"cell": {"a": 14.413, "b": 12.285, "c": 7.146, "beta": 96.01}, "sites": [["C", "4c", -0.003, 0, 0.2447], ["C", "4c", 0.0182, 0.803, 0.2675], ["C", "4c", 0.0244, 0.4258, 0.7426], ["C", "4c", 0.0534, 0.9142, 0.2886], ["C", "4c", 0.1094, 0.6878, 0.8135], ["C", "4c", 0.1216, 0.1264, 0.2948], ["C", "4c", 0.1396, 0.2196, 0.015], ["C", "4c", 0.1533, 0.9283, 0.3707], ["C", "4c", 0.1695, 0.0453, 0.4273], ["C", "4c", 0.1801, 0.3923, 0.6903], ["C", "4c", 0.2199, 0.0828, 0.5815], ["C", "4c", 0.2199, 0.8907, 0.2272], ["C", "4c", 0.2293, 0.5202, 0.2617], ["H", "4c", 0.0137, 0.4351, 0.1352], ["H", "4c", 0.0073, 0.493, 0.6461], ["H", "4c", 0.0072, 0.3489, 0.6719], ["H", "4c", 0.0759, 0.9906, 0.8072], ["H", "4c", 0.0651, 0.2372, 0.9951], ["H", "4c", 0.0721, 0.638, 0.9074], ["H", "4c", 0.1041, 0.6515, 0.6734], ["H", "4c", 0.1256, 0.2085, 0.3532], ["H", "4c", 0.1768, 0.2886, 0.0845], ["H", "4c", 0.1543, 0.5351, 0.2584], ["H", "4c", 0.1658, 0.8755, 0.494], ["H", "4c", 0.1634, 0.2056, 0.8774], ["H", "4c", 0.182, 0.6958, 0.869], ["H", "4c", 0.2023, 0.8061, 0.1902], ["H", "4c", 0.2104, 0.9393, 0.0995], ["H", "4c", 0.225, 0.171, 0.5943], ["H", "4c", 0.2415, 0.4329, 0.2732], ["H", "4c", 0.251, 0.0489, 0.8737], ["O", "4c", 0.0218, 0.1049, 0.2617], ["O", "4c", 0.0654, 0.7225, 0.3105], ["O", "4c", 0.0723, 0.7963, 0.8028], ["O", "4c", 0.1222, 0.4295, 0.8113], ["O", "4c", 0.1529, 0.3608, 0.5332], ["O", "4c", 0.1581, 0.1225, 0.121]], "relaxed_in": "r²SCAN+rVV10", "starting_structure": "a measured one from the Crystallography Open Database"}, "ground_state": {"method": "r²SCAN+rVV10", "program": "dft", "energy_above_hull_meV_per_atom": 223, "magnetic_order": "none"}, "notes_on_the_results": {"notes": ["Without the coupling, neither edge is a threefold level that lies clear of the other bands, so no split-off energy is given.", "Spins at the valence edge: the band's two branches lie within 1 meV of each other. Near Γ they have no splitting that is linear in k, or one with a coefficient under 0.05 eV Å.", "Spins at the conduction edge: the band's two branches lie within 1 meV of each other. Near the zone-boundary point k = (1, 0, 0) they have no splitting that is linear in k, or one with a coefficient under 0.05 eV Å.", "The remaining notes are on the crystal's structure and ground state.", "Its volume ends 6% smaller than in the measured structure from which it began. The calculation leaves out thermal and zero-point expansion."]}, "run_times": {"this_property": ["r²SCAN single point, 2 runs (74 atoms): 13 s (16 k-points) and 43 s (64 k-points) on 16 vCPUs (Intel Xeon).", "r²SCAN single point with band energies, 2 runs (74 atoms, 16 k-points): 33 s (bands at 19 k-points) and 66 s (bands at 58 k-points) on 16 vCPUs (Intel Xeon).", "r²SCAN+SOC single point with band energies (74 atoms, 16 k-points, with a search for the band edges over many further k-points): 2.3 min on 16 vCPUs (Intel Xeon).", "Together these used 79 vCPU-minutes."]}}